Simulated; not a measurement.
{"formula": "ZrO2", "space_group": "Pca2_1", "property": "point defect", "of": {"defect": "Co on Zr's site"}, "method": {"name": "HSE06 supercell at one k-point, with the atoms relaxed from where r²SCAN left them after a search in PBEsol, and corrected for its size, with r²SCAN's changes of energy in a larger supercell of 192 atoms", "program": "VASP 6.6.1, with our DFT code for the band gap and the permittivities, and pydefect 0.10.1 for the correction", "known_error": "Twelve levels of V to Ni in five semiconductors, none an oxide or halide, lay 0.2 eV too near the valence band on average and up to 0.75; those tests had no larger supercell and no relaxation in the hybrid."}, "notes": ["Charges from +3 to −3 were calculated, in a supercell of 96 atoms whose images lie 10.6 Å apart. There, at one mean-value k-point, away from Γ, VASP relaxed 80 defect structures with PBEsol, and then, with r²SCAN, the best at each charge that the defect held. A relaxation stops, often at its first step in the second functional, once it is predicted to gain under 4 meV more in the first or 8 meV in the second, and that gain is counted. One that runs out of steps may have up to 50 meV left. The size correction (after Kumagai and Oba) uses a static permittivity of 22 to 28 by axis.", "The remaining notes are on the crystal's structure and ground state.", "The gap in r²SCAN is typically 20 to 30% too narrow, by our tests."], "caution": "Some of these results are doubtful; see the notes after them.", "structure": {"cell": {"a": 5.287, "b": 5.073, "c": 5.098}, "sites": [["Zr", "4a", 0.0306, 0.2336, 0], ["O", "4a", 0.1342, 0.4323, 0.3582], ["O", "4a", 0.2294, 0.9637, 0.7512]], "relaxed_in": "r²SCAN", "starting_structure": "a calculated one from the Materials Project"}, "values": {"stable_charges": null, "transition_levels": null}, "ground_state": {"method": "r²SCAN", "program": "our DFT code", "energy_above_hull_meV_per_atom": 17, "magnetic_order": "none"}, "notes_on_the_results": {"notes": ["VASP then relaxed the perfect cell and seven of the defect's structures in HSE06, on the same lattice. The perfect cell's atoms moved by up to 0.02 Å, which gained 0.04 eV, and the defect's structures were given the same moves beforehand. The valence-band top is the perfect cell's highest level, moved by r²SCAN's step from its k-point to the true top. The gap of 5.51 eV is HSE06's by our DFT code on r²SCAN's structure, plus the 0.01 eV by which relaxing widened it at the cell's k-point.", "With r²SCAN, VASP also relaxed the states that are stable or nearly so in a larger supercell, of 192 atoms whose images lie 14.4 Å apart, and corrected them likewise. That changed their energies by +0.04 eV at +3, +0.04 eV at +2, +0.02 eV at +1, 0.00 eV at 0, 0.00 eV at −1, +0.01 eV at −2 and +0.06 eV at −3. HSE06 wasn't run in that cell, and its energies at those charges are given the same changes.", "Its levels in HSE06 aren't settled, since not every run finished soundly.", "Counting from the valence-band top, the study from r²SCAN's energies, in HSE06's gap of 5.50 eV on r²SCAN's structure, has (+3/+2) at 0.15 eV; (+2/+1) at 0.89 eV; (+1/0) at 1.19 eV; (0/−1) at 1.48 eV; (−1/−2) at 2.30 eV; (−2/−3) at 4.90 eV.", "These further numbers aren't settled. By HSE06's own states, at +2, 0, −1, −2 and −3, (+2/−1) lies 1.04 eV above the valence-band top, (−1/−2) lies 1.84 eV above the valence-band top and (−2/−3) lies 0.08 eV below the conduction-band bottom.", "The remaining notes are on the crystal's structure and ground state.", "The crystal lies 17 meV per atom above another structure of this formula, a measured one (COD 2300296) in space group P2_1/c."]}, "run_times": {"this_property": ["Our DFT code, r²SCAN single point (12 atoms, 72 k-points): 4 s on 4 vCPUs (AMD EPYC).", "Our DFT code, HSE06 single point with band energies (12 atoms, 36 k-points, bands at 8 k-points): 55 s on 16 vCPUs (Intel Xeon).", "Our DFT code, r²SCAN single point with band energies (12 atoms, 128 k-points, bands at 4 k-points): 6 s on 4 vCPUs (AMD EPYC).", "Our DFT code, r²SCAN DFPT Γ-point phonons, permittivity and Born charges with their ground state (12 atoms, 72 k-points, further k-points of its own for the field's response): 13 s on 16 vCPUs (AMD EPYC).", "pydefect, finite-size charge corrections, 96 runs: 2 to 3 s each on 4 vCPUs, summing to 3.6 min.", "Its runs, timed or not, include those on the perfect crystal, and the semilocal search for the defect's structures."]}}